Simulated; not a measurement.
{"formula": "C4H4Br2N2", "space_group": "P-1", "property": "electric field gradients and quadrupole couplings", "method": {"name": "r²SCAN+rVV10", "program": "dft", "known_error": "In our tests on 74 crystals, 83 quadrupole couplings of various elements lay typically 10% from the measured ones, and within 25% four times in five, though small ones can be far off."}, "notes": ["The gradients are for atoms at rest. Vzz is the tensor's principal value of largest size. A coupling is the size of eQVzz/h, for the isotope's tabulated quadrupole moment Q (Stone, IAEA, INDC(NDS)-0833, 2021). A site's number counts its element's sites in the structure's order.", "Our tests had no ²H, and no ¹⁴N in a molecule. Where water or a CH₃, NH₃ or NH₄ group turns, a measured coupling is an average, and can be far smaller.", "The remaining notes are on the crystal's structure and ground state.", "In a crystal of molecules, the gap in r²SCAN+rVV10 was typically 35 to 45% narrower than by G₀W₀ in our tests."], "structure": {"cell": {"a": 7.321, "b": 7.433, "c": 12.202, "alpha": 73.69, "beta": 80.63, "gamma": 85.58}, "sites": [["C", "2i", 0.0219, 0.254, 0.4563], ["C", "2i", 0.0424, 0.295, 0.6241], ["C", "2i", 0.2026, 0.2742, 0.4662], ["C", "2i", 0.2616, 0.8026, 0.9641], ["C", "2i", 0.2593, 0.977, 0.9822], ["C", "2i", 0.2799, 0.7429, 0.4106], ["C", "2i", 0.3238, -0.0052, 0.7986], ["C", "2i", 0.3159, 0.3019, 0.8466], ["H", "2i", -0.0016, 0.3104, 0.71], ["H", "2i", 0.1907, 0.3656, 0.8836], ["H", "2i", 0.3169, 0.7208, 0.3251], ["H", "2i", 0.3233, 0.8807, 0.4092], ["H", "2i", 0.3477, 0.6347, 0.4728], ["H", "2i", 0.3355, 0.3565, 0.7529], ["H", "2i", 0.3541, 0.0581, 0.7068], ["H", "2i", 0.4341, 0.3354, 0.8806], ["N", "2i", 0.0802, 0.7317, 0.4413], ["N", "2i", 0.2152, 0.2998, 0.5706], ["N", "2i", 0.3018, 0.8141, 0.85], ["N", "2i", 0.2989, 0.1, 0.8744], ["Br", "2i", 0.0842, 0.7721, 0.6662], ["Br", "2i", 0.2145, 0.576, 0.0776], ["Br", "2i", 0.2099, 0.0541, 0.1163], ["Br", "2i", 0.406, 0.2747, 0.3516]], "relaxed_in": "r²SCAN+rVV10", "starting_structure": "a measured one from the Crystallography Open Database"}, "values": {"sites": {"C1": {"Vzz_1e21_V_per_m2": 2.82, "asymmetry": 0.41}, "C2": {"Vzz_1e21_V_per_m2": -1.82, "asymmetry": 0.52}, "C3": {"Vzz_1e21_V_per_m2": 2.21, "asymmetry": 0.15}, "C4": {"Vzz_1e21_V_per_m2": 2.35, "asymmetry": 0.14}, "C5": {"Vzz_1e21_V_per_m2": 3.01, "asymmetry": 0.47}, "C6": {"Vzz_1e21_V_per_m2": 3.83, "asymmetry": 0.07}, "C7": {"Vzz_1e21_V_per_m2": -2.07, "asymmetry": 0.35}, "C8": {"Vzz_1e21_V_per_m2": 3.9, "asymmetry": 0.04}, "H1": {"Vzz_1e21_V_per_m2": 2.86, "asymmetry": 0.12, "isotope": "2H", "quadrupole_coupling_size_MHz": 0.198, "highest_NQR_line_MHz": 0.154}, "H2": {"Vzz_1e21_V_per_m2": 2.72, "asymmetry": 0.07, "isotope": "2H", "quadrupole_coupling_size_MHz": 0.188, "highest_NQR_line_MHz": 0.144}, "H3": {"Vzz_1e21_V_per_m2": 2.77, "asymmetry": 0.09, "isotope": "2H", "quadrupole_coupling_size_MHz": 0.191, "highest_NQR_line_MHz": 0.148}, "H4": {"Vzz_1e21_V_per_m2": 2.71, "asymmetry": 0.08, "isotope": "2H", "quadrupole_coupling_size_MHz": 0.187, "highest_NQR_line_MHz": 0.144}, "H5": {"Vzz_1e21_V_per_m2": 2.71, "asymmetry": 0.07, "isotope": "2H", "quadrupole_coupling_size_MHz": 0.187, "highest_NQR_line_MHz": 0.143}, "H6": {"Vzz_1e21_V_per_m2": 2.7, "asymmetry": 0.08, "isotope": "2H", "quadrupole_coupling_size_MHz": 0.186, "highest_NQR_line_MHz": 0.143}, "H7": {"Vzz_1e21_V_per_m2": 2.82, "asymmetry": 0.11, "isotope": "2H", "quadrupole_coupling_size_MHz": 0.195, "highest_NQR_line_MHz": 0.152}, "H8": {"Vzz_1e21_V_per_m2": 2.72, "asymmetry": 0.07, "isotope": "2H", "quadrupole_coupling_size_MHz": 0.188, "highest_NQR_line_MHz": 0.144}, "N1": {"Vzz_1e21_V_per_m2": -5.43, "asymmetry": 0.2, "isotope": "14N", "quadrupole_coupling_size_MHz": 2.68, "highest_NQR_line_MHz": 2.15}, "N2": {"Vzz_1e21_V_per_m2": -7.29, "asymmetry": 0.27, "isotope": "14N", "quadrupole_coupling_size_MHz": 3.6, "highest_NQR_line_MHz": 2.94}, "N3": {"Vzz_1e21_V_per_m2": -7.17, "asymmetry": 0.27, "isotope": "14N", "quadrupole_coupling_size_MHz": 3.55, "highest_NQR_line_MHz": 2.9}, "N4": {"Vzz_1e21_V_per_m2": -5.39, "asymmetry": 0.26, "isotope": "14N", "quadrupole_coupling_size_MHz": 2.66, "highest_NQR_line_MHz": 2.17}, "Br1": {"Vzz_1e21_V_per_m2": 81.0, "asymmetry": 0.05, "Vzz_axis": "towards a neighbouring C", "isotope": "79Br", "quadrupole_coupling_size_MHz": 604, "highest_NQR_line_MHz": 302}, "Br2": {"Vzz_1e21_V_per_m2": 76.6, "asymmetry": 0.05, "Vzz_axis": "towards a neighbouring C", "isotope": "79Br", "quadrupole_coupling_size_MHz": 572, "highest_NQR_line_MHz": 286}, "Br3": {"Vzz_1e21_V_per_m2": 80.8, "asymmetry": 0.04, "Vzz_axis": "towards a neighbouring C", "isotope": "79Br", "quadrupole_coupling_size_MHz": 603, "highest_NQR_line_MHz": 302}, "Br4": {"Vzz_1e21_V_per_m2": 77.0, "asymmetry": 0.08, "Vzz_axis": "towards a neighbouring C", "isotope": "79Br", "quadrupole_coupling_size_MHz": 575, "highest_NQR_line_MHz": 288}}}, "ground_state": {"method": "r²SCAN+rVV10", "program": "dft", "energy_above_hull_meV_per_atom": 331, "magnetic_order": "none"}, "notes_on_the_results": {"notes": ["By Löwdin's projections, Br1's p orbital along the axis of Vzz holds 1.14 electrons, and the two across it 1.93 each on average; Br3's p orbital along the axis of Vzz holds 1.16 electrons, and the two across it 1.94 each on average; Br4's p orbital along the axis of Vzz holds 1.17 electrons, and the two across it 1.94 each on average. These counts move charge from anions to cations, so they compare only between sites with like neighbours, and to about 0.03 electron. In our tests such counts followed large changes of a gradient, but not always those of about 10%."]}, "run_times": {"this_property": ["r²SCAN+rVV10 single point with electric field gradients (48 atoms, 75 k-points): 35 s on 16 vCPUs (Intel Xeon).", "r²SCAN+rVV10 single point (48 atoms, 75 k-points): 59 s on 16 vCPUs (Intel Xeon).", "Together these used 25 vCPU-minutes."]}}